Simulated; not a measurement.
{"formula": "Eu3Pd2Sn2", "space_group": "Pbcm", "property": "relaxed structure and formation energy", "method": {"name": "r²SCAN", "program": "dft", "known_error": "On alloys and other crystals with few anions or none in our tests, it missed measured formation enthalpies by 0.05 eV per atom and volumes by 1.5% on average. Its competing phases and elements may have used any of our builds. Put on one zero, their energies agreed within 0.13 meV per atom in nine of ten, but about one magnetic run in fifty ended in another state."}, "notes": ["A learned potential took the relaxation's first steps, and DFT finished it. No distortion of lower symmetry was looked for, except any that an order of spins or orbitals brings, so the crystal may be unstable against one.", "The values with spin–orbit coupling rest on a further run, with no atom moved and the spins started along c. All the others leave it out.", "The hull is built from a list of measured and predicted phases of these elements, in the same method. Most of those were relaxed by a learned potential and then loosely by DFT, which in a few left the potential's cell as it was.", "In our tests the cohesive energies of 22 transition metals missed by 0.4 eV per atom on average, and a compound carries its elements' errors in proportion.", "The states at the Fermi level are averaged over about 0.1 eV.", "A label such as Eu1 counts that element's sites, in the structure's order.", "Our list of phases has no other structure of this formula, so none was compared.", "So a metal's formation energy can be about 0.1 eV too high for each Sn atom, as our fit to measured intermetallics also finds, with a wide scatter. That changes its energy above the hull only where elemental Sn is a competing phase.", "r²SCAN can choose the wrong magnetic order in a metal."], "caution": "Some of these results are doubtful; see the notes after them.", "structure": {"cell": {"a": 5.981, "b": 8.719, "c": 14.076}, "sites": [["Eu", "4d", 0.1494, 0.2472, 0.25], ["Eu", "8e", 0.3502, 0.6053, 0.0981], ["Pd", "8e", 0.1169, 0.5353, 0.5887], ["Sn", "4c", 0.1533, 0.25, 0], ["Sn", "4d", 0.3471, 0.8979, 0.25]], "relaxed_in": "r²SCAN", "before_relaxation": {"source": "a calculated one from the Materials Project", "space_group": "Pbcm", "cell": {"a": 6.012, "b": 8.812, "c": 14.095}, "sites": [["Eu", "4d", 0.1464, 0.2495, 0.25], ["Eu", "8e", 0.3541, 0.6071, 0.0984], ["Pd", "8e", 0.119, 0.5324, 0.5887], ["Sn", "4c", 0.1432, 0.25, 0], ["Sn", "4d", 0.35, 0.8979, 0.25]]}}, "values": {"formation_energy_eV_per_atom": -0.849, "energy_above_hull_meV_per_atom": 0, "cohesive_energy_eV_per_atom": 3.89, "band_gap_eV": 0.0, "states_at_fermi_level_per_eV_per_atom": 0.76, "unenhanced_sommerfeld_coefficient_mJ_per_K2_per_mol_of_atoms": 1.8, "density_g_per_cm3": 8.2, "volume_Å3_per_atom": 26.22, "magnetic_order": "antiferromagnetic", "kind_of_order_is_decided_in_this_method": false, "net_moment_μB_per_formula_unit": 0.0, "formation_energy_with_spin_orbit_eV_per_atom": -0.854, "band_gap_with_spin_orbit_eV": 0.0, "states_at_fermi_level_with_spin_orbit_per_eV_per_atom": 1.18, "dimensions_of_bonding": 3, "is_polar": false, "nearest_neighbours_Å": {"Pd–Sn": 2.72, "Eu–Pd": 3.04, "Eu–Sn": 3.25}, "neighbours": {"Eu1": "5 Sn at 3.25 to 3.52 Å, 4 Pd at 3.36 Å and 6 Eu (4 at 3.88 and 2 at 3.97 Å)", "Eu2": "4 Pd at 3.04 to 3.43 Å, 5 Sn at 3.33 to 3.59 Å and 5 Eu at 3.74 to 3.97 Å", "Pd": "3 Sn (1 at 2.72, 1 at 2.77 and 1 at 2.79 Å), 1 Pd at 2.93 Å and 6 Eu at 3.04 to 3.43 Å", "Sn1": "4 Pd (2 at 2.77 and 2 at 2.79 Å) and 8 Eu at 3.51 to 3.59 Å [distorted icosahedron]", "Sn2": "2 Pd at 2.72 Å (113° apart) and 7 Eu at 3.25 to 3.33 Å"}, "lowest_mixture_of_other_formulas": [{"formula": "Eu2Pd2Sn", "space_group": "C2/c", "share_of_atoms": 0.714, "formation_energy_eV_per_atom": -0.826, "structure_is_by_analogy": true}, {"formula": "EuSn", "space_group": "Cmcm", "share_of_atoms": 0.286, "formation_energy_eV_per_atom": -0.806, "structure_is_from": "the Materials Project"}], "energy_above_that_mixture_meV_per_atom": -29}, "notes_on_the_results": {"notes": ["The formation energy is relative to distorted bcc Eu (antiferromagnetic in r²SCAN), fcc Pd (ferromagnetic in r²SCAN, unlike the real metal; the moments lower that metal by about 10 meV per Pd atom) and grey Sn.", "The relaxed crystal is itself among the listed phases, one from the Materials Project, and the Materials Project or the COD lists a sample in its space group.", "The magnetic order is undecided, since the lowest states are too close to rank with confidence.", "Spin–orbit coupling's change in the states at the Fermi level is so large that it may come from a sharp peak in the density of states, and is then unreliable."]}, "run_times": {"relaxation_and_ground_state": ["The learned potential PET-OMat, first guess at the structure, which DFT may not use (28 atoms): 8 s on 4 vCPUs (Intel Xeon).", "r²SCAN single point (28 atoms, 12 k-points, spin-polarised): 63 s on 4 vCPUs (Intel Xeon).", "r²SCAN single point, 76 runs (spin-polarised): from 23 s (28 atoms, 48 k-points, light settings) to 3.6 min (28 atoms, 144 k-points) on 16 vCPUs, summing to 81 min.", "r²SCAN relaxation, 2 runs (spin-polarised): 60 s (28 atoms, 60 k-points, 5 steps) and 6.4 min (56 atoms, 72 k-points, 4 steps) on 16 vCPUs.", "r²SCAN single point with band energies (56 atoms, 72 k-points, bands at 55 k-points, spin-polarised): 3.5 min on 16 vCPUs (AMD EPYC).", "r²SCAN single point with density of states (56 atoms, 18 k-points, 144-point k-mesh for the density of states, spin-polarised): 1.8 min on 16 vCPUs (AMD EPYC).", "r²SCAN+SOC single point with density of states (56 atoms, 18 k-points, 144-point k-mesh for the density of states): 14 min on 16 vCPUs (AMD EPYC).", "Together these used 29 vCPU-hours."]}}